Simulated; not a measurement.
{"property": "migration barrier of a dopant or an impurity", "host": "TiO2", "host_structure": "anatase", "guest": "Cl", "defect": "interstitial Cl", "charge": -1, "unpaired_electrons": 0, "choice_of_charge": "A rough first look in r²SCAN tried the charges +1 and −1. This one was taken as the lowest of those over part of the gap. It needn't be the stable one at a given Fermi level.", "definition": "The highest point of the lowest path that was found on which the guest can travel without end in at least one direction, counted from the defect's lowest form (a form is a relaxed local minimum), at a fixed charge and spin. As for diffusion in equilibrium, the path needn't pass through that form, though a guest that starts there has to get out of it first. The guest may take a host atom's site while that atom stays beside it (within 3.3 Å for the lowest form, unless the path has a lower one, and about 4.7 Å on the way, or 0.3 Å more in the larger cell). It leaves out the energy to form the defect, and any trapping at others.", "method": "Plane-wave PAW DFT in our DFT code, on the host's r²SCAN lattice, with the supercell fixed and all atoms free. Forms were relaxed from many starts and joined by climbing-image elastic bands, in r²SCAN at 420 eV, in 96 sites with one mean-value k-point. The search then went on from its low forms and hops in 216 sites with one mean-value k-point. In all it took 194 relaxations and 146 bands in r²SCAN. r²SCAN's barrier is from single points on the deciding structures, at 520 eV with 2×2×2 k-points. HSE06's adds to each of those the change from r²SCAN to HSE06 in the 96-site cell, where both relaxed the forms and the bands. HSE06 had no search of its own. The barrier has no spin polarisation. Single points at 420 eV, with the searches' k-points, then tested the lowest form and the highest saddle against r²SCAN's triplet and, if that lay under 2.5 eV above, against a start with opposite spins. Warnings about magnetism can come from those. A charged cell has a uniform background, and no correction, which would nearly cancel in a barrier. There is no zero-point, thermal, spin–orbit or added dispersion term.", "known_errors": "Against measured barriers of interstitials, r²SCAN missed 13 in covalent semiconductors, mostly silicon, by 0.11 eV on average (at worst 0.75 too low); 5 of H, Li and He in TiO₂, SnO₂ and In₂O₃ by 0.42 eV on average (at worst 1.15 too low); and 10 loosely measured ones, most in nitrides, by 0.43 eV on average (at worst 1.15 too low). HSE06 did about as well. None was of a halogen or in HfO₂, ZrO₂ or Al₂O₃, and a measured barrier can include trapping or be along a harder direction. The search can miss a lower form or path. A second one, with other random starts and twice the effort, moved 3 of 97 barriers by over 0.1 eV. VASP, on the same structures, came within 0.02 eV of 18 r²SCAN barriers of closed-shell defects in hosts with a gap, on average, and 0.11 at worst.", "migration_barrier_eV": {"r2SCAN": 0.61, "HSE06": 0.57}, "r2SCAN_barrier_is_for_travel": "within the (0 0 1) plane", "directions": {"about": "These are r²SCAN's as relaxed, and those by extent count from form A. Directions and planes are in the conventional cell, and stand for their equivalents, which together may span more dimensions than one path does. All but the lowest had a lighter search, and so are upper bounds.", "r2SCAN_barriers_by_extent_of_travel_eV": {"within the (0 0 1) plane": 0.61, "in all three dimensions": 0.72}}, "path": {"about": "Structures and energies here are r²SCAN's as relaxed, before the final single points, and energies count from form A. A letter stands for all of a form's copies by symmetry, and a hop may be taken either way. Up to five of the lowest forms are listed, with those on the path. Other atoms than those named may lie well off their sites.", "forms": {"A": {"r2SCAN_energy_eV": 0.0, "is": "Cl 0.3 Å from a site of O, with a displaced O atom 4.3 Å from it. Nearest to the guest are 3 Ti at 2.39 to 2.49 Å and 5 O at 2.72 to 2.91 Å."}, "B": {"r2SCAN_energy_eV": 0.02, "is": "Cl 0.5 Å from a site of O, with a displaced O atom 4.2 Å from it. Nearest to the guest are 3 Ti at 2.34 to 2.46 Å and 6 O at 2.65 to 2.88 Å."}, "C": {"r2SCAN_energy_eV": 0.08, "is": "Cl between the sites. Nearest to the guest are 2 Ti at 2.37 Å, 4 O at 2.42 to 2.65 Å, 2 O at 2.86 to 2.95 Å and 1 Ti at 2.88 Å."}, "D": {"r2SCAN_energy_eV": 0.09, "is": "Cl between the sites, with a displaced O atom 2.5 Å from it. Nearest to the guest are 3 Ti at 2.37 to 2.57 Å, 3 O at 2.53 to 2.55 Å and 5 O at 2.76 to 2.96 Å."}, "E": {"r2SCAN_energy_eV": 0.19, "is": "Cl 0.8 Å from a site of O, with a displaced O atom 2.8 Å from it. Nearest to the guest are 3 Ti at 2.35 to 2.50 Å and 8 O at 2.56 to 2.93 Å."}, "F": {"r2SCAN_energy_eV": 0.25, "is": "Cl 0.6 Å from a site of O, with a displaced O atom 4.2 Å from it. Nearest to the guest are 3 Ti at 2.35 to 2.44 Å and 6 O at 2.62 to 2.91 Å."}, "G": {"r2SCAN_energy_eV": 0.63, "is": "Cl 0.7 Å from a site of O, with a displaced O atom 3.2 Å from it. Nearest to the guest are 3 Ti at 2.33 to 2.50 Å and 4 O at 2.65 to 2.71 Å."}, "H": {"r2SCAN_energy_eV": 0.65, "is": "Cl 0.7 Å from a site of O, with a displaced O atom 2.7 Å from it. Nearest to the guest are 3 Ti at 2.36 to 2.44 Å, 5 O at 2.62 to 2.72 Å and 1 O at 2.93 Å."}}, "hops": [{"hop": 1, "between": ["C", "C"], "largest_moves": "Cl by 0.7 Å", "r2SCAN_energies_along_it_eV": [0.08, 0.11, 0.15, 0.11, 0.08]}, {"hop": 2, "between": ["C", "D"], "largest_moves": "O by 0.8 Å", "r2SCAN_energies_along_it_eV": [0.08, 0.12, 0.16, 0.12, 0.09]}, {"hop": 3, "between": ["D", "E"], "largest_moves": "O by 0.8 Å and O by 0.7 Å", "r2SCAN_energies_along_it_eV": [0.09, 0.2, 0.34, 0.27, 0.19]}, {"hop": 4, "between": ["E", "F"], "largest_moves": "O by 1.3 Å and O by 1.0 Å", "r2SCAN_energies_along_it_eV": [0.19, 0.32, 0.61, 0.47, 0.33, 0.25], "is_the_highest": true}, {"hop": 5, "between": ["F", "B"], "largest_moves": "O by 0.9 Å", "r2SCAN_energies_along_it_eV": [0.25, 0.33, 0.46, 0.13, 0.02]}, {"hop": 6, "between": ["A", "B"], "largest_moves": "O by 1.4 Å, O by 1.2 Å and Cl by 0.5 Å", "r2SCAN_energies_along_it_eV": [0.0, 0.04, 0.11, 0.08, 0.0, 0.02]}, {"hop": 7, "between": ["B", "A"], "largest_moves": "O by 0.6 Å", "r2SCAN_energies_along_it_eV": [0.02, 0.03, 0.03, 0.01, 0.0]}], "a_sequence_of_hops_that_repeats": [1, 2, 3, 4, 5, 6, 7, 5, 4, 3, 2], "at_the_highest_saddle": "Nearest to the guest are 3 Ti at 2.34 to 2.47 Å and 6 O at 2.58 to 2.91 Å."}, "r2SCAN_as_relaxed_by_sites_in_the_supercell_eV": {"96": 0.64, "216": 0.61, "96, for the larger cell's form and saddle": 0.64}, "structures": {"about": "The cells are the host's r²SCAN ones. The atoms are those within 4.5 Å of the guest, in Å from it, as r²SCAN relaxed them. The saddle needn't lie beside the lowest form.", "space_group": "I4_1/amd (141)", "conventional_cell_ang": [[3.778, 0.0, 0.0], [0.0, 3.778, 0.0], [0.0, 0.0, 9.583]], "supercell_ang": [[0.0, 11.334, -9.583], [-11.334, 0.0, -9.583], [-11.334, 0.0, 9.583]], "lowest_form": ["Cl 0.00 0.00 0.00", "Ti -2.38 -0.14 -0.22", "Ti -0.18 -0.16 2.42", "Ti 2.38 -0.21 -0.71", "O 1.93 1.74 -0.81", "O -2.14 -0.15 1.71", "O 1.63 -0.19 2.27", "O 1.81 -2.02 -0.71", "O -2.24 1.76 -0.63", "O -2.18 -2.01 -0.61", "O 1.71 -0.16 -2.51", "O -2.16 -0.13 -2.21", "O -0.29 1.76 2.68", "O -0.33 -2.04 2.68", "O -0.23 1.74 -3.03", "O -0.19 3.51 0.19", "O 3.55 0.31 0.62", "O -0.27 -2.03 -3.04", "Ti 1.67 1.80 -2.73", "Ti -2.12 1.76 -2.61", "Ti 1.58 -2.10 -2.74", "O -0.22 -3.83 0.22", "Ti -2.15 -2.02 -2.60", "Ti 1.71 3.56 -0.25", "O -4.11 -0.15 0.20", "Ti -2.09 3.63 -0.20", "Ti 3.44 -0.12 2.43", "Ti -0.20 3.61 2.19", "Ti 1.69 -3.88 -0.19", "O 3.99 -0.67 -1.42", "O 1.68 3.55 1.77", "O -0.28 -0.14 4.31", "Ti -2.12 -3.90 -0.18", "Ti -0.22 -3.89 2.21"], "highest_saddle": ["Cl 0.00 0.00 0.00", "Ti 2.20 -0.78 0.22", "Ti -2.20 -0.97 0.33", "Ti -0.01 -0.76 -2.35", "O -2.18 1.19 0.67", "O 2.26 1.21 0.62", "O 1.94 -0.77 -1.74", "O -1.85 -0.80 -1.84", "O -1.12 -2.57 0.10", "O -1.70 -0.71 2.25", "O 0.07 1.18 -2.70", "O 0.05 2.97 -0.22", "O 1.98 -0.72 2.17", "O 0.08 1.20 2.97", "O 1.87 -2.60 0.55", "Ti -1.85 1.16 2.57", "Ti 1.98 1.20 2.57", "Ti -1.88 2.98 0.20", "Ti 1.96 3.04 0.17", "O 0.11 -2.62 -2.68", "Ti 0.05 3.05 -2.21", "O -3.87 -0.52 -0.42", "O -1.83 3.00 -1.80", "O 0.01 -2.63 3.00", "O 3.93 -0.79 -0.24", "O 1.94 3.06 -1.81", "O -3.18 -2.25 1.17", "Ti 1.85 -2.62 2.59", "O -1.77 3.06 2.18", "Ti -2.00 -2.60 2.63", "O 1.91 3.08 2.16", "O 0.02 -0.72 -4.23", "Ti -3.71 -0.70 -2.33", "Ti 3.82 -0.71 -2.26"]}, "warnings_in_any_run_including_those_set_aside": {"cutoff_below_recommended": "The cutoff of 420 eV is below the recommended 500 eV.", "changed_orbitals": "An atom's p, d or f electrons moved to other orbitals or atoms between two SCF runs.", "neb_end_point": "The last end point is at least 0.026 eV higher than another geometry on the same side of the energy maximum, so the barrier from this end point is underestimated.", "barrier_in_doubt": "The path is highest at an end point, so it has no barrier, to the accuracy of force_tolerance.", "lost_moment": "An atom or the cell lost its initial magnetic moment."}, "run_times": ["a first look at one charge, with several r²SCAN relaxations side by side, in our DFT code (97 atoms): 247 s on 16 vCPUs (AMD EPYC).", "a stretch of the search, which is many r²SCAN relaxations and elastic bands, in our DFT code, 5 runs (97 to 217 atoms): 4,665 to 6,975 s each on 16 vCPUs (AMD EPYC).", "r²SCAN single point, in our DFT code, 2 runs (97 atoms): 22 to 23 s each on 16 vCPUs (AMD EPYC).", "r²SCAN single point, at the higher cutoff and on the finer mesh, in our DFT code, 6 runs (217 atoms): 198 to 266 s each on 16 vCPUs (AMD EPYC).", "relaxations in r²SCAN and then in HSE06, in our DFT code, 3 runs (97 atoms): 100 to 131 s each on 16 vCPUs (AMD EPYC).", "elastic bands in r²SCAN and then in HSE06, with their ends' relaxations, in our DFT code, 3 runs (97 atoms): 463 to 495 s each on 16 vCPUs (AMD EPYC).", "HSE06 single point, in our DFT code (97 atoms): 72 s on 16 vCPUs (AMD EPYC).", "r²SCAN single points that test a closed shell against spin-polarised states, in our DFT code, 2 runs (97 to 217 atoms): 70 to 368 s each on 16 vCPUs (AMD EPYC).", "r²SCAN and HSE06 single points that test a closed shell against spin-polarised states, in our DFT code (97 atoms): 163 s on 16 vCPUs (AMD EPYC)."]}